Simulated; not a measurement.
{"what": "the Ti 2p, Hf 4f and O 1s XPS lines at a defect", "defect": "a vacancy of O", "place": "2.2 Å from the electrode's outer plane at interface 2", "stack": "monoclinic HfO₂(010) between TiN(001) electrodes", "series": ["XPS lines: A vacancy of O (3-fold in the interior), in a stack of monoclinic HfO₂(010) between TiN(001) electrodes, by its depth", "XPS lines: A vacancy of O at the interface, for monoclinic HfO₂ between electrodes, by the electrode", "XPS lines: A vacancy of O (4-fold in the interior), in a stack of monoclinic HfO₂(010) between TiN(001) electrodes, by its depth"], "model": "The clean cell has 288 atoms and an area of 107 Å², with sides of 10.6 and 10.7 Å. It repeats the electrode and the oxide with no vacuum, so it's a shorted capacitor with two interfaces, whose outer planes of metal are 21.5 Å apart. The electrode is 5 atomic planes of rock-salt TiN(001). It's strained by +2.5% and −3.0% in the plane, to fit the oxide, which has r²SCAN's lattice. The oxide has its exact formula, with no further oxygen for the electrode. From interface 1 to 2, its planes of 8 cations have 12, 12, 16, 16, 16, 16, 13 and 11 O atoms before, between and after them. The electrode has drawn O outwards, so that the oxide's outer layers are rebuilt and have O vacancies of their own. The learned potential PET-MAD annealed its faces from 2200 K, with springs that kept the electrode whole and the layers from mixing. r²SCAN took the lowest of 3 such stacks, tried 14 local disturbances on it (none of the last round lowered it by over 0.06 eV), and relaxed its atoms and period. It is one model, and a real interface has many structures. ", "method": "XPS binding energies by ΔSCF in VASP 6.6.1, with plane waves to 420 eV and PAW potentials, in the meta-GGA r²SCAN, the meta-GGA LAK and the GGA PBEsol, each self-consistent. A binding energy is the total energy with one core electron taken from one atom, less the ground state's, with the atoms held. The valence electrons relax about the hole. The hole is spherical and has no spin, and the other core electrons are frozen, so there are no multiplets, spin–orbit splittings, satellites or widths. The structures were relaxed beforehand in our DFT code's r²SCAN. The runs have the one k-point (¼, ¼, 0), 0.2 eV of Gaussian smearing and no spin. The electron goes to the Fermi level, so the cell stays neutral. The hole's periodic images are removed by this study's own model of a Gaussian charge between grounded plates, with the oxide's calculated optical permittivity. The metal's electrons screen the hole, partly on its own atom, whose gain is counted in the bands within about 1 eV of the Fermi level. Holes are made only in the metal and within about 5.5 Å of it, since in so small a cell a further one and its images can pull the oxide's conduction band down to the Fermi level. The defect has the lowest form that a search found near its site, from starts that were built by rule or proposed by learned potentials. It's named as it was built, and its bonds show what it became. Only a few of the added and near atoms have a hole. Most near ones were picked for a bond to an added atom or for the largest change of their potential in our DFT code, so they aren't typical. The Fermi level sets its charge. Its own images are removed by that model too, with the static permittivity and a charge that is fitted to the far atoms' levels. The PAW files are Hf_sv_GW, N, O and Ti_sv. Where mixing didn't settle, a run went on by direct minimisation, and any error from FEXCP is that first try's.", "known_errors": "Against measurements, this study's HSE06 values (r²SCAN's at metals) were off on average by 0.32 eV (28.4%) in 55 shifts of atoms at interfaces or defects (with the right sign in 50 of the 51 of 0.3 eV or more), 0.33 eV (12.1%) in 16 shifts between layers (with the right sign in 16 of the 16 of 0.3 eV or more) and 0.42 eV (42% of a typical shift of 1 eV) in 38 lines counted from another element's or from a metal's Fermi level. Our marks are 25% with nine right signs in ten for each of the first two groups, and 0.5 eV for the third. By those, the first misses. Without GeO₂'s values, whose miss led us to change Ge's PAW file, the first group was 0.29 eV (26.6%) off, and the first misses. 49 more measured values have no calculated one. A measured peak's assignment to a bonding is itself often inferred, and some were measured on another shell, as Ga's and Ge's 3d. Of the shifts in the first two groups, O's 12 were 0.50 eV (32.1%) off. As a test of the frozen core, HSE06's shifts between gas molecules were set against all-electron ΔSCF in PySCF: Ti 2p was, in one shift, 0.29 eV (7%) too large; Hf 4f was, on average over 3 shifts, 0.29 eV (21%) too large; O 1s was, on average over 15 shifts, 0.02 eV (1%) off. The oxide's binding energies include this model's interface dipole, and are probably too high: against 18 measurements, such stacks' barriers for electrons in our DFT code's HSE06 were 0.8 eV off on average (25%) with oxidised interfaces and 1.3 eV (42%) with stoichiometric ones, mostly too low. In r²SCAN, in two stacks on Ru, a 4 × 4 mesh of k-points lowered the metal's line by 0.12 to 0.13 eV, which can be most of a metal atom's shift, and six of the oxide's by up to 0.06 eV (6% of a shift of 1 eV). In four stacks, twice the area moved eight of the oxide's lines by −0.07 to +0.12 eV. It raised most those whose hole draws part of an electron into the oxide, as happens where the barrier is low. ", "notes": ["The electrode has drawn O outwards, so that the oxide's outer layers are rebuilt and have O vacancies of their own. ", "No value is given where the hole and its periodic images pull an empty level of the oxide down to the Fermi level, and so draw electrons from the metal, which sudden photoemission need not do. That is so in r²SCAN, LAK and PBEsol for Hf254 in the clean stack, Hf156 in the clean stack and Hf253 in the clean stack.", "A hole within 3.5 Å of the metal can take much of an electron from it. Its value is then that of this well-screened state, which lies up to about 1 eV under the poorly screened one, may hold only part of the line's intensity, and doesn't count in a mean line. That is so in r²SCAN, LAK and PBEsol for Hf279 in the clean stack and Hf279 with the defect."], "conventions": "A shift is positive where the binding energy is higher, and counts from a layer's mean line in the clean stack: Ti 2p from that of the electrode and Hf 4f and O 1s from that of the monoclinic HfO₂(010). A mean line is that of the layer's regular inner atoms, with their mean initial state and the mean screening of up to three of them. In the oxide they are those 3 to 5.5 Å from the metal, which screens them more than it would a thick film, and so unevenly that this zero is uncertain by a few tenths of an eV. A shift's initial-state part is that of the core's Kohn–Sham level in the ground state, and its final-state part is the rest, which comes from how the hole is screened. Each binding energy is calculated as a difference from the same line in a gas, and put on an absolute scale by the measured Ti 2p₃/₂ at 465.4 eV in TiCl₄ (as given in Kahk, Faraday Discuss., 236, 364, 2022) and O 1s at 539.9 eV in H₂O (as given in Huang, J. Chem. Theory Comput., 20, 7990, 2024). A shift uses no measured value. Bader charges are our DFT code's, in r²SCAN, without the hole. Atoms keep their numbers in the clean stack. A depth counts from the plane that divides two layers, which an interface's own atoms can lie on either side of. Added atoms follow the last. A change is an atom's binding energy with the defect, less its own in the clean stack. Places in Å count from the defect's centre, with z across the layers.", "mean_lines_of_the_clean_stack": [{"line": "Ti 2p", "layer": "electrode", "inner_atoms": 12, "of_which_a_hole_counts_in_the_mean": 1, "shift_eV": "the zero", "Ti 2p₃/₂ binding energy from the Fermi level, eV": {"r²SCAN": 455.09, "LAK": 454.97, "PBEsol": 455.52}, "standard_deviation_of_their_initial_state_shifts_in_PBEsol_eV": 0.02}, {"line": "Hf 4f", "layer": "monoclinic HfO₂(010)", "inner_atoms": 9, "of_which_a_hole_counts_in_the_mean": 0, "shift_eV": "the zero", "standard_deviation_of_their_initial_state_shifts_in_PBEsol_eV": 0.33}, {"line": "O 1s", "layer": "monoclinic HfO₂(010)", "inner_atoms": 25, "of_which_a_hole_counts_in_the_mean": 3, "shift_eV": "the zero", "O 1s binding energy from the Fermi level, eV": {"r²SCAN": 531.34, "LAK": 531.37, "PBEsol": 531.31}, "standard_deviation_of_their_initial_state_shifts_in_PBEsol_eV": 0.31, "part of the line that is screening by the other layers, in the continuum model, eV": -0.27}], "the_same_atoms_in_the_clean_stack": [{"atom": "Ti16", "place": "in the electrode's outer plane at interface 2", "bonds_angstrom": {"N32": 2.077, "N11": 2.079, "N4": 2.105, "N5": 2.108, "N12": 2.124, "O269": 2.247}, "bader_charge": 1.91, "Ti 2p shift, eV": {"r²SCAN": 0.19, "LAK": 0.21, "PBEsol": 0.16}, "parts_of_PBEsol's_shift_eV": {"initial_state": 0.2, "final_state": -0.04}, "Ti 2p₃/₂ binding energy from the Fermi level, eV": {"r²SCAN": 455.28, "LAK": 455.18, "PBEsol": 455.68}}, {"atom": "Hf279", "place": "2.7 Å into the monoclinic HfO₂(010) from the electrode's outer plane at interface 2", "bonds_angstrom": {"O283": 2.055, "O286": 2.075, "O271": 2.098, "O263": 2.229, "O269": 2.271, "O285": 2.276, "O268": 2.35, "N12": 2.683}, "bader_charge": 2.71, "Hf 4f binding energy from the Fermi level, less that of gaseous HfF₄ from the vacuum, eV": {"r²SCAN": -7.78, "LAK": -7.6, "PBEsol": -7.87}, "its_gain_of_electrons_with_the_hole_in_r²SCAN": 0.48}, {"atom": "O281", "place": "2.2 Å into the monoclinic HfO₂(010) from the electrode's outer plane at interface 2", "bonds_angstrom": {"Hf278": 2.091, "Hf277": 2.126, "Hf273": 2.14, "Ti8": 2.233}, "bader_charge": -1.37, "O 1s shift, eV": {"r²SCAN": 0.36, "LAK": 0.34, "PBEsol": 0.41}, "parts_of_PBEsol's_shift_eV": {"initial_state": 0.6, "final_state": -0.19}, "O 1s binding energy from the Fermi level, eV": {"r²SCAN": 531.7, "LAK": 531.7, "PBEsol": 531.72}, "its_gain_of_electrons_with_the_hole_in_r²SCAN": 0.0}, {"atom": "O282", "place": "2.0 Å into the monoclinic HfO₂(010) from the electrode's outer plane at interface 2", "bonds_angstrom": {"Hf274": 2.0, "Ti15": 2.021, "Hf277": 2.106}, "bond_angles_degrees": [100, 111, 119], "bader_charge": -1.3, "O 1s shift, eV": {"r²SCAN": -0.61, "LAK": -0.62, "PBEsol": -0.56}, "parts_of_PBEsol's_shift_eV": {"initial_state": -0.32, "final_state": -0.24}, "O 1s binding energy from the Fermi level, eV": {"r²SCAN": 530.72, "LAK": 530.75, "PBEsol": 530.75}, "its_gain_of_electrons_with_the_hole_in_r²SCAN": 0.0}], "with_the_defect": [{"place": "2.2 Å into the monoclinic HfO₂(010) from the electrode's outer plane at interface 2", "atoms_with_a_hole": [{"atom": "Ti16", "which": "2.3 Å from the defect's centre", "place": "in the electrode's outer plane at interface 2", "bonds_angstrom": {"N32": 2.049, "N11": 2.073, "N4": 2.1, "N5": 2.111, "N12": 2.115}, "bader_charge": 1.77, "Ti 2p shift, eV": {"r²SCAN": 0.02, "LAK": 0.05, "PBEsol": -0.03}, "parts_of_PBEsol's_shift_eV": {"initial_state": -0.04, "final_state": 0.01}, "Ti 2p₃/₂ binding energy from the Fermi level, eV": {"r²SCAN": 455.11, "LAK": 455.02, "PBEsol": 455.49}, "change_eV": {"r²SCAN": -0.18, "LAK": -0.16, "PBEsol": -0.19}, "parts_of_PBEsol's_change_eV": {"initial_state": -0.24, "final_state": 0.05}}, {"atom": "Hf279", "which": "2.3 Å from the defect's centre", "place": "2.7 Å into the monoclinic HfO₂(010) from the electrode's outer plane at interface 2", "bonds_angstrom": {"O283": 2.045, "O286": 2.068, "O271": 2.097, "O263": 2.237, "O285": 2.285, "O268": 2.368, "N12": 2.628}, "bader_charge": 2.38, "Hf 4f binding energy from the Fermi level, less that of gaseous HfF₄ from the vacuum, eV": {"r²SCAN": -8.23, "LAK": -8.03, "PBEsol": -8.26}, "its_gain_of_electrons_with_the_hole_in_r²SCAN": 0.42, "change_eV": {"r²SCAN": -0.45, "LAK": -0.44, "PBEsol": -0.39}, "parts_of_PBEsol's_change_eV": {"initial_state": -0.12, "final_state": -0.27}}, {"atom": "O281", "which": "2.9 Å from the defect's centre", "place": "2.2 Å into the monoclinic HfO₂(010) from the electrode's outer plane at interface 2", "bonds_angstrom": {"Hf278": 2.082, "Hf277": 2.134, "Hf273": 2.158, "Ti8": 2.225}, "bader_charge": -1.38, "O 1s shift, eV": {"r²SCAN": 0.23, "LAK": 0.2, "PBEsol": 0.29}, "parts_of_PBEsol's_shift_eV": {"initial_state": 0.57, "final_state": -0.28}, "O 1s binding energy from the Fermi level, eV": {"r²SCAN": 531.57, "LAK": 531.57, "PBEsol": 531.61}, "its_gain_of_electrons_with_the_hole_in_r²SCAN": -0.01, "change_eV": {"r²SCAN": -0.13, "LAK": -0.13, "PBEsol": -0.12}, "parts_of_PBEsol's_change_eV": {"initial_state": -0.03, "final_state": -0.09}}, {"atom": "O282", "which": "2.7 Å from the defect's centre", "place": "2.0 Å into the monoclinic HfO₂(010) from the electrode's outer plane at interface 2", "bonds_angstrom": {"Hf274": 2.004, "Ti15": 2.021, "Hf277": 2.089}, "bond_angles_degrees": [103, 112, 118], "bader_charge": -1.32, "O 1s shift, eV": {"r²SCAN": -0.65, "LAK": -0.67, "PBEsol": -0.58}, "parts_of_PBEsol's_shift_eV": {"initial_state": -0.25, "final_state": -0.33}, "O 1s binding energy from the Fermi level, eV": {"r²SCAN": 530.68, "LAK": 530.7, "PBEsol": 530.73}, "its_gain_of_electrons_with_the_hole_in_r²SCAN": 0.0, "change_eV": {"r²SCAN": -0.04, "LAK": -0.05, "PBEsol": -0.02}, "parts_of_PBEsol's_change_eV": {"initial_state": 0.07, "final_state": -0.09}}], "near_atoms_angstrom": {"Ti16": [0.0, 0.0, 2.27], "Hf279": [-0.21, -2.24, -0.49], "Hf273": [-2.14, 0.36, -0.82], "Hf277": [0.36, 2.24, -0.48], "Hf274": [2.41, -0.21, -0.67], "O282": [2.22, 1.58, 0.2], "O263": [-1.33, -1.16, -2.1], "O268": [1.26, -1.3, -2.09], "O285": [-2.29, -1.55, 0.16], "O281": [-1.71, 2.3, 0.02], "O286": [1.75, -2.28, 0.15], "O257": [1.5, 1.3, -2.14], "N4": [0.28, 2.08, 2.12], "N12": [-0.32, -2.08, 2.13], "N11": [2.03, -0.41, 2.2], "N5": [-2.07, 0.41, 2.22], "Hf253": [0.05, 0.09, -3.07]}, "PBEsol's initial-state changes of the near atoms' lines, with no hole, eV": {"Ti16 2p": -0.24, "Hf279 4f": -0.12, "Hf273 4f": -0.11, "Hf277 4f": -0.08, "Hf274 4f": -0.13, "O282 1s": 0.07, "O263 1s": 0.0, "O268 1s": 0.03, "O285 1s": 0.04, "O281 1s": -0.03, "O286 1s": 0.04, "O257 1s": 0.0, "N4 1s": 0.05, "N12 1s": 0.06, "N11 1s": 0.03, "N5 1s": 0.04, "Hf253 4f": -0.08}}], "agreement_of_the_functionals_on_the_changes": {"margin": 0.1, "all methods": {"on_each_atom's_sign": {"agree": 3, "disagree": 0, "too_close_to_tell": 1}, "on_each_pair's_order": {"agree": 4, "disagree": 0, "too_close_to_tell": 2}}, "LAK against r²SCAN": {"on_each_atom's_sign": {"agree": 3, "disagree": 0, "too_close_to_tell": 1}, "on_each_pair's_order": {"agree": 4, "disagree": 0, "too_close_to_tell": 2}, "mean_difference": 0.005, "mean_absolute_difference_as_percent_of_the_mean_size": 5.0, "mean_absolute_difference_in_changes_between_atoms_as_percent_of_their_mean_size": 7.8}, "PBEsol against r²SCAN": {"on_each_atom's_sign": {"agree": 3, "disagree": 0, "too_close_to_tell": 1}, "on_each_pair's_order": {"agree": 4, "disagree": 0, "too_close_to_tell": 2}, "mean_difference": 0.02, "mean_absolute_difference_as_percent_of_the_mean_size": 12.5, "mean_absolute_difference_in_changes_between_atoms_as_percent_of_their_mean_size": 17.2}}, "median minutes for one hole on 32 CPUs, with each functional starting from the last one's orbitals": {"PBEsol": 16.6, "r²SCAN": 14.4, "LAK": 16.9}, "run_times": ["single points of the ground state in VASP, in PBEsol, then r²SCAN, then LAK, 2 runs (287 to 288 atoms): 2,206 to 6,211 s each on 32 vCPUs (AMD EPYC, Intel Xeon).", "single points with a core hole in VASP, in PBEsol, then r²SCAN, then LAK, 15 runs (287 to 288 atoms): 1,451 to 11,278 s each on 32 vCPUs (AMD EPYC, Intel Xeon)."]}